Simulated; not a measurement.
{"formula": "TaNb2O7F", "space_group": "Cmmm", "property": "lattice thermal conductivity", "of": {"temperature_K": 300}, "method": {"name": "harmonic phonons by finite displacements in r²SCAN", "program": "Our DFT code for the forces and phonopy 4.13 for the interpolation, with our own scripts for the force constants and sums", "known_error": "In our tests of r²SCAN, 11 of 136 crystals with a measured structure had an imaginary mode, and in 7 crystals whose lowest mode was at 20i to 73i cm⁻¹, VASP's lay within 9 cm⁻¹ of it."}, "notes": ["The values leave out spin–orbit coupling.", "The remaining notes are on the crystal's structure and ground state.", "The gap in r²SCAN is typically 20 to 30% too narrow, by our tests."], "caution": "Some of these results are doubtful; see the notes after them.", "structure": {"cell": {"a": 6.454, "b": 10.718, "c": 3.841}, "sites": [["Ta", "2a", 0, 0, 0], ["Nb", "4i", 0, 0.3018, 0], ["O", "2d", 0, 0, 0.5], ["O", "4j", 0, 0.315, 0.5], ["O", "8p", 0.1911, 0.1461, 0], ["F", "2b", 0.5, 0, 0]], "relaxed_in": "r²SCAN", "starting_structure": "a calculated one, made by putting other elements into a structure from the Materials Project or the Crystallography Open Database and relaxing it with the learned potential PET-OMat"}, "values": {"conductivity_W_per_m_K": null}, "ground_state": {"method": "r²SCAN", "program": "our DFT code", "energy_above_hull_meV_per_atom": 9, "magnetic_order": "none"}, "notes_on_the_results": {"notes": ["No conductivity was calculated, since the Boltzmann equation needs every phonon to be real.", "There are imaginary modes at 3 of the 9 wavevectors that were calculated. The lowest calculated mode is 227i cm⁻¹ at Γ. It has 56% of its kinetic energy on O and 38% on Nb, and moves the atoms mostly along c. O moves furthest. So the crystal would distort at 0 K, unless zero-point motion prevents it. Heat can make such a structure stable, which harmonic phonons can't show."]}, "run_times": {"this_property": ["Our DFT code, r²SCAN single point (11 atoms, 256 k-points): 13 s on 4 vCPUs (AMD EPYC).", "Our DFT code, r²SCAN single point, 74 runs: from 8 s (11 atoms, 256 k-points) to 50 s (44 atoms, 64 k-points) on 16 vCPUs (AMD EPYC), summing to 28 min.", "Our DFT code, r²SCAN DFPT permittivity and Born charges with their ground state (11 atoms, 120 k-points, further k-points of its own for the field's response): 10 s on 16 vCPUs (AMD EPYC).", "phonopy, phonon spectrum and thermal properties from given force constants (11 atoms): 3 s on 4 vCPUs (AMD EPYC).", "phonopy, phonon density of states from given force constants (11 atoms): 2 s on 4 vCPUs (AMD EPYC).", "Together these used 7.6 vCPU-hours."]}}